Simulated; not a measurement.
{"formula": "V4AlC2Sb", "space_group": "P-6m2", "property": "magnetic ground state among collinear orders", "method": {"name": "r²SCAN", "program": "dft", "known_error": "On metals of V to Ni other than oxides and halides in our tests, it told rightly whether a magnet has a net moment or is an antiferromagnet in 82 of 96, made strong magnets' net moments 14% too large on average, and gave moments to 13 of 22 that have no magnetic order. Its competing phases and elements may have used any of our builds. Put on one zero, their energies agreed within 0.13 meV per atom in nine of ten, but about one magnetic run in fifty ended in another state."}, "notes": ["The moments are spins alone, and a site's is that within a sphere whose radius is about 0.4 of its atom's shortest bond.", "A label such as V1 counts that element's sites, in the structure's order.", "The values with spin–orbit coupling rest on a further run, with no atom moved and the spins started along c. All the others leave it out.", "Plain r²SCAN's moments in the antiferromagnetic metals that we tested were about right where the measured ones are large, but 1 to 2 μB too high where those are about 2 μB or less. Plain r²SCAN also gives moments, small or large, to many metals that have no magnetic order."], "caution": "Some of these results are doubtful; see the notes after them.", "values": {"magnetic_order": "antiferromagnetic", "kind_of_order_is_decided_in_this_method": false, "net_moment_μB_per_formula_unit": 0.0, "site_moments_μB": {"V1": [0.51, -0.51], "V2": [0.08, -0.08]}, "with_spin_orbit": {"sizes_of_spin_moments_μB": {"V": {"from": 0.09, "to": 0.5}}}, "without_it_on_the_same_k_points": {"sizes_of_spin_moments_μB": {"V": {"from": 0.09, "to": 0.51}}}, "list_of_orders": [{"order": "the ground state's order (spins opposed in 2/3 of the V1–V1 pairs at 3.04 Å and 2/3 at 5.27 Å)", "energy_meV_per_magnetic_atom": -3.6}, {"order": "spins opposed in 2/3 of the V1–V1 pairs at 3.04 Å and 1/3 at 5.27 Å (0.4 μB on only half of the V)", "energy_meV_per_magnetic_atom": -0.6}, {"order": "spins opposed in all of the V1–V2 pairs at 2.72 Å, none of the V1–V1 pairs at 3.04 Å and none at 5.27 Å", "energy_meV_per_magnetic_atom": -0.6}, {"order": "parallel spins", "energy_meV_per_magnetic_atom": 0}]}, "structure": {"cell": {"a": 3.035, "c": 12.778}, "sites": [["V", "2g", 0, 0, 0.3293], ["V", "2h", "1/3", "2/3", 0.1654], ["Al", "1a", 0, 0, 0], ["C", "2i", "2/3", "1/3", 0.2472], ["Sb", "1d", "1/3", "2/3", 0.5]], "relaxed_in": "r²SCAN", "starting_structure": "a calculated one from the Open Quantum Materials Database"}, "ground_state": {"method": "r²SCAN", "program": "dft", "energy_above_hull_meV_per_atom": 129}, "notes_on_the_results": {"notes": ["By their coarse meshes of k-points, the list's energies can be several meV off.", "The magnetic order is undecided, since the lowest states are too close to rank with confidence. One of them has a net moment of 0.9 μB per formula unit, and the values are for another. Spins are opposed in 2/3 of the V1–V1 pairs at 3.04 Å and in none at 4.36 Å. The spins form alternating (100) layers, 2.6 Å apart. DFT often gives a metal weak moments that the real one lacks, so this one's may not be real.", "This is the lowest state found from 13 collinear starts. The list's distances and energies, per magnetic atom, are from rougher runs with fewer k-points, on the structure relaxed from parallel spins. With the two compared states relaxed and with the full k-points, this state lies 2.4 meV per magnetic atom below parallel spins. The list leaves out the state without moments, which lies at +4.7. The atoms that count as magnetic here are half of the V."]}}